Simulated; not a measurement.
{"formula": "NiIn4", "space_group": "Im-3m", "property": "orbital make-up of the electronic states", "method": {"name": "r²SCAN, with Löwdin's projections of the states", "program": "our DFT code", "known_error": "In our tests on 61 crystals, our DFT code and VASP agreed within 0.05 eV on a centre and 1 point on a share nine times in ten, but another choice of orbitals often changes a share by 10 to 60% of itself, and typically moves a centre by 0.1 eV, or by 0.3 for an early metal's d and 0.7 for a metal's p."}, "notes": ["Our DFT code projects the states on free atoms' orbitals, made orthogonal by Löwdin's method, and our own script averages over energy, so counts and shares are approximate.", "A shell's centre is the mean energy of the middle 80% of its filled states, over all its element's atoms, and its marks are the means around their 10% and 90% points. Its count includes its share of the bonds, so a formally empty shell has one too.", "Energies are from the Fermi level, and states are counted down to −12 eV, or −17 for In 5s and In 5p. A shell may have gaps between its marks, so its centre is a mean and needn't be a level. Weight in a distant band can pull a mark far out, and the centre too.", "Densities of states are of both spins, and are converged to about 5%, except beside narrow peaks and in dips. Those at the Fermi level are averaged over about 0.1 eV, so beside a steep edge they take in its tail.", "The rest of the states lies in shells that aren't named, such as most elements' outer s, or in no orbital, as between the atoms. Most metals' empty p shells aren't projected on, so their neighbours' counts and shares take in part of that weight.", "These states are calculated without spin–orbit coupling, which would split In 5p."], "values": {"filled_shells": {"Ni 3d": {"electrons_per_atom": 8.9, "centre_eV": -2.13, "lower_mark_eV": -3.1, "upper_mark_eV": -0.7}, "In 5s": {"electrons_per_atom": 1.1, "centre_eV": -5.69, "lower_mark_eV": -8.8, "upper_mark_eV": -2.2}, "In 5p": {"electrons_per_atom": 2.0, "centre_eV": -3.34, "lower_mark_eV": -7.6, "upper_mark_eV": -0.5}}, "states_at_the_fermi_level_per_eV_per_atom": null, "mean_states_per_eV_per_atom_in_ranges_from_the_fermi_level": {"−1.5 to 0 eV": 0.53, "−0.3 to 0 eV": 0.52, "0 to 0.3 eV": 0.48, "0 to 1.5 eV": 0.42}, "shares_at_the_fermi_level_percent": {"In 5p": 62, "Ni 3d": 23, "In 5s": 11, "the rest": 4}, "states_at_the_fermi_level_per_eV_per_atom_of_its_element": null}, "structure": {"cell": {"a": 6.112}, "sites": [["Ni", "2a", 0, 0, 0], ["In", "8c", 0.25, 0.25, 0.25]], "relaxed_in": "r²SCAN", "starting_structure": "a calculated one from the Alexandria database"}, "ground_state": {"method": "r²SCAN", "program": "our DFT code", "energy_above_hull_meV_per_atom": 55, "magnetic_order": "none"}, "notes_on_the_results": {"notes": ["No value is given for the states at the Fermi level, since the k-mesh may be too coarse for them.", "Within 1.5 eV of the Fermi level the density of states, per eV and atom and averaged over about 0.1 eV, is highest (1.02) at −0.75 eV. It stays above half of that from −0.93 to −0.12 eV. Unaveraged, it is under 0.002, as in a gap or a very light band, from about −1.89 to −1.34 eV."]}, "run_times": {"this_property": ["Our DFT code, r²SCAN single point with density of states (5 atoms, 8×8×8 k-mesh, 15×15×15 k-mesh for the density of states): 21 s on 4 vCPUs (Intel Xeon)."]}}